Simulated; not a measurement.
{"formula": "MgZnF4", "space_group": "C2/m", "property": "refractive index and optical absorption", "method": {"name": "r²SCAN+rVV10 by independent particles, moved to HSE06's gap, without excitons, local fields, phonons or spin–orbit coupling", "program": "dft", "known_error": "In our tests on 54 crystals with direct gaps over 1.2 eV, it missed the refractive index measured below the gap by 3% on average, while Abbe numbers were about a quarter too high, and absorption near the edge was often only half the measured."}, "notes": ["Local fields would lower the index and the absorption most for light polarised perpendicular to its layers. In our tests on four layered semiconductors, that index less the one within the layers was 0.2 to 0.6 too high, so a large birefringence may be half the real one, and a small one many times too small or of the wrong sign.", "The onsets rest on HSE06's gap, which is too narrow in such halides, and leave out excitons, which lower a real edge and so take back part of that error. In our tests on five, that gap lay from 1.5 eV under the measured edge of absorption to 0.3 above it.", "The remaining notes are on the crystal's structure and ground state.", "The gap of a halide in r²SCAN+rVV10 is typically 25 to 35% too narrow, by our tests."], "structure": {"cell": {"a": 10.058, "b": 3.084, "c": 5.347, "beta": 122.11}, "sites": [["Mg", "2a", 0, 0, 0], ["Zn", "2d", 0, 0.5, 0.5], ["F", "4i", 0.1121, 0, 0.4399], ["F", "4i", 0.3891, 0, 0.0501]], "relaxed_in": "r²SCAN+rVV10", "starting_structure": "a calculated one from the Alexandria database"}, "values": {"refractive_index_at_long_wavelengths": 1.43, "electronic_permittivity": 2.03, "refractive_index_at_589_nm": 1.43, "refractive_index_at_589_nm_by_polarisation": {"perpendicular to the bc plane": 1.4, "along b": 1.44, "along c": 1.44}, "birefringence_at_long_wavelengths": 0.039, "birefringence_at_589_nm": 0.04, "abbe_number": 100, "onset_of_direct_absorption_at_1_per_μm_eV": 8.22, "onset_above_band_gap_eV": 0.85, "onset_of_direct_absorption_at_10_per_μm_eV": 9.07, "direct_absorption_at_589_nm_per_μm": 0, "efficiency_of_an_ideal_solar_cell_0.5_μm_thick_by_direct_absorption_percent": 0.0}, "measured": ["Measured on MgZnF4 (phase not stated): refractive index 1.41 (at 589 nm, greatest principal value).", "Measured on MgZnF4 (phase not stated): refractive index 1.4 (single crystal, at 589 nm, in the basal plane).", "Measured on MgZnF4 (phase not stated): refractive index 1.41 (single crystal, at 589 nm, along c).", "Measured on MgZnF4 (phase not stated): refractive index 1.4 (at 589 nm, middle principal value)."], "ground_state": {"method": "r²SCAN+rVV10", "program": "dft", "energy_above_hull_meV_per_atom": 122, "magnetic_order": "none"}, "notes_on_the_results": {"notes": ["Every transition is moved up by 1.87 eV, which makes the least direct gap 7.55 eV, as in HSE06. The band gap in HSE06 is 7.37 eV, and without phonons nothing is absorbed between the two.", "The transition across r²SCAN+rVV10's least direct gap, at Γ, is forbidden or nearly so: its Kane energy 2|p|²/m is under 0.01 eV. The first transition at that point whose mean Kane energy is 1 eV or more lies 0.69 eV higher.", "Direct absorption that is under 1 per μm, but can still matter in a thick piece, begins at the least direct gap of 7.55 eV.", "Some polarisation reaches 1 per μm at 8.09 eV, and at 8.25 eV all of them do, a spread of 0.16 eV. The first polarisation lies along b and the last at 18° from c, 90° apart.", "Up to 15 eV, the mean ε₂, smoothed by 0.1 eV, has peaks of 1.1 at 11.2 eV and 1.6 at 14.0 eV.", "The remaining notes are on the crystal's structure and ground state.", "Another structure of this formula, one from Alexandria in space group Pnc2, lies 117 meV per atom below the crystal."]}, "run_times": {"this_property": ["HSE06 single point with band energies (6 atoms, 72 k-points, bands at 4 k-points): 6 s on 16 vCPUs (AMD EPYC).", "r²SCAN+rVV10 single point with independent-particle optics (6 atoms, 240 k-points, 43 bands, k·p interpolation between the k-points): 20 s on 4 vCPUs (AMD EPYC).", "r²SCAN+rVV10 single point with independent-particle optics (6 atoms, 240 k-points, 1 k-point for the optics, 13 empty bands): 11 s on 4 vCPUs (AMD EPYC).", "Together these used 3.7 vCPU-minutes."]}}